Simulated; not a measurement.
{"title": "Selective deposition: MoO₂Cl₂ [dichlorodioxomolybdenum] on a layer of the inhibitor CF₃C₂H₄SH [3,3,3-trifluoropropanethiol] on amorphous Al₂O₃ with 7.2 OH per nm²", "layer": {"each_molecule_binds_by": "CF₃C₂H₄SH + OH* → C₃H₄SF₃* + H₂O", "molecules_in_the_full_cell": 3, "molecules_per_nm2": 2.7, "note": "The layer is taken as given here, whether or not it would form and last at a process's temperature."}, "notation": "A star marks what is bound to the surface, and an inhibitor's group is written as its formula in square brackets.", "series": [{"series": "Selective deposition: MoO₂Cl₂ [dichlorodioxomolybdenum] on a layer of CF₃C₂H₄SH [3,3,3-trifluoropropanethiol] on each surface", "what_changes": "the surface"}, {"series": "Selective deposition: each precursor on a layer of CF₃C₂H₄SH [3,3,3-trifluoropropanethiol] on amorphous Al₂O₃ with 7.2 OH per nm²", "what_changes": "the precursor"}, {"series": "Selective deposition: MoO₂Cl₂ [dichlorodioxomolybdenum] on a layer of each inhibitor on amorphous Al₂O₃ with 7.2 OH per nm²", "what_changes": "the inhibitor"}], "method": {"slab": "The slab was cut from a glass that the learned potential PET-MAD-S 1.6 quenched from the melt, and that r²SCAN+rVV10 relaxed to zero stress. Its lower part is held, and carries three split water molecules. That potential placed the water, and annealed the slab, and r²SCAN+rVV10 then chose among several forms. Learned potentials proposed the layer's packing. For this record DFT relaxed all but the 52 held atoms of the slab's 138 (Al₃₆C₉H₂₃S₃O₅₈F₉), in a periodic cell of 10.36 by 10.70 Å at 90° (1.11 nm²) that is 30 Å high. Those atoms and that height are the full layer's.", "dft": "Plane-wave PAW DFT, with a cutoff of 570 eV (around which the plane waves fade out), the Γ point alone, Gaussian smearing of 0.01 eV and a dipole correction. Each gas is one molecule in a box, at the same cutoff. Structures were converged on r²SCAN+rVV10's own forces, to 0.05 eV/Å, or at worst 0.1, unless a doubt says otherwise, by our optimiser, in which a learned potential only chooses the next point. Each energy is then a single point with a search for lower electronic states, magnetic ones included. The values in HSE06-D3(BJ), optB88-vdW, rev-vdW-DF2 and ωB97M-V are such single points on r²SCAN+rVV10's structures, and not those methods' own minima or saddles.", "search": "The structures were proposed by the potential PET-MAD (PET-MAD-S 1.6, learned from r²SCAN without spin), with D3(BJ) added. For binding, the whole precursor was dropped on the layer from up to 32 starts, and the lowest were briefly annealed with the layer. A reaction's own start counts as bound too, unless the potential's way in to it has a hump that would hinder it. A lower start behind such a hump is noted, or listed as a reaction if it binds by over 1.8 eV. Each search's energies count from the lowest, in DFT, of a few forms of the layer alone, among them any lower one that it had itself made. These reactions were searched, unless a note says otherwise: up to three sorts with the face itself, at the roomiest places that the layer leaves, and the likeliest of a few sorts of attack on the inhibitor. For each, the precursor was lowered into the layer from up to 32 starts, held with its bonds half made, and annealed. The lowest structures were climbed to saddles, or scanned along those bonds. Where the top was low, the precursor was also drawn back out by stages, to look for a higher point on its way in. DFT then converged the best path's top and its products, but didn't follow the path between them. A saddle has a negative curvature in DFT along the reacting bonds, and may have soft unstable motions besides. Where none was reached, the top is a structure that springs held, without the springs' energy, which can lie above or below the true saddle. Where the way in has a top too, the values are for the one whose free energy at 500 K is estimated to be higher, and each rate takes whichever is higher by its own method and temperature. A second learned potential also annealed some of the best structures, and its structure is used where DFT found that clearly lower. A lower pose or path, or another reaction altogether, may exist.", "warnings": "The optimiser's points go through the program's interface for dynamics, which can warn of a trajectory's energy whenever the search jumps to an unrelated structure. A real change of electronic state at a given structure shows against its single point, and is then listed as a doubt.", "states": "All of these are r²SCAN+rVV10's, unless a key names another method. An atom's number is its place in the cell, and a bonded neighbour is any atom within about 1.3 times the sum of the covalent radii, which at a saddle can be a mere contact. Energies count from the surface before the step, with any arriving gas far away. A slab's gap and edges are those of the whole thin slab at its k-points, surface states and underside included, so they aren't the material's own. The dipole is the whole cell's, and is positive where its positive end is on top. The room above a site is the mean distance to the inhibitors' nearest heavy atom from points 1.5, 3 and 4.5 Å above it, each counted up to 6 Å. Positions are those of the precursor and the atoms that hold it, with the vacuum along +z.", "rates": "Rates are by transition-state theory, from each named method's energies on r²SCAN+rVV10's structures, with a value for each temperature. The spread is the range of the methods' logarithms. rev-vdW-DF2 and optB88-vdW are close kin, so their agreement shows little. Gases are ideal, with their translation, rigid rotation, symmetry number and spin. Estimated vibrations come from a rule of ours, which turns a gas's rigid motions into soft vibrations and is fitted to calculated ones, so their prefactors are only typical ones. On 919 calculated states, most of them outside that fit, it misses the free energy's thermal part by 12% on average (about 13-fold in a rate at 280 °C), and by far more with bulky ligands, so it's shifted to match a like calculated state where there is one. Every site is taken to cover 0.2 nm², to match the calculated one, to ignore its neighbours and to trap each molecule that strikes it while it's empty. Desorption follows from that by detailed balance. “At once” marks a constant over kT/h, about 10¹³ s⁻¹, where this theory fails and no spread is given. A reaction's rate is how fast an unreacted site is converted for good, if that were its only reaction. A product can fall back until its by-product leaves, or until a further step uses it up, which is assumed to take a second. Only the time that a site spends unreacted is counted, so a rate can exceed that step's. The rate includes the wait for a molecule, so it can't exceed the collisions, and methods that all reach that limit may still differ on the barrier. Tunnelling, other conformers and a weakly bound molecule's free gliding are left out, so the spread isn't the whole error. These are single steps on an ideal face, and not rates of growth."}, "known_errors": ["This method's transition states missed our check against measurements: r²SCAN+rVV10 put 18 of 19, mostly of small molecules on silicon and metals, lower against the gas than experiments do, and was off by 0.38 eV on average (76% of their mean size, or 3.7 decades in a rate at 250 °C), and rev-vdW-DF2 by 0.30 eV (59%). A second check judged r²SCAN+rVV10's mean errors by pass marks that we fixed beforehand. Its measurements are mostly of small molecules, and its desorptions mostly of weakly bound ones, near 200 K. The 55 free-energy barriers to desorption from metals were 22% off, mostly too high, which passes, but is no better than guessing one value for all (rev-vdW-DF2 was 30% off, mostly too low, and misses). Without Au and Ag r²SCAN+rVV10's error is 32%, which would miss. The 31 on bare oxides and graphite were 18% off, which passes (rev-vdW-DF2 was 29% off, and misses). The 20 prefactors of desorption were 1.5 decades off, mostly too high, which only just passes, but is no better than guessing one value for all. The 16 free-energy barriers to a first reaction on metals were 26% off, mostly too low, which misses (rev-vdW-DF2 was 26% off, mostly too low, and misses). The 14 free-energy barriers to a layer's decomposition on metals were 51% off, mostly too high, which misses, and is no better than guessing one value for all (rev-vdW-DF2 was 50% off, and misses). The worst was four times too high, in a perfect layer that left its fragments no free site, and 3 more layers gave no value. The 10 chances that a precursor reacts at a collision were 4.2 decades off, too high in 8, which misses, and is no better than guessing one value for all (rev-vdW-DF2 was 4.0 decades off, too high in 8, and misses). About half of those references are our estimates from the dose that saturates a face, whereas the calculation is for its best site. The 12 chances that H₂ or CH₄ reacts at a collision with a metal were 1.6 decades off, too high in 12, which passes (rev-vdW-DF2 was 1.0 decades off, too high in 10, and passes). The 43 full layers' densities were 27% off, which misses. On metals the outcome was right for 42 of 43 molecules that react on heating, and 18 of 27 that leave whole, which misses. Another 5 of its slowest cases hadn't ended. No rate was checked for a precursor of Mo, Ru or Hf, on a native oxide, or for any precursor on a layer.", "The layer is one packing in a small periodic cell, on an ideal slab, and a missing molecule repeats in every cell. A real layer has a range of gaps, and boundaries and dirt, and can spread aside to make room. A co-reactant can also change it, as by hydrolysing a silane's remaining ligands. So these numbers don't say whether a real film grows. No barrier in a layer has been checked against a measurement.", "Forty cases on layers were searched again, from another seed and with twice the effort. In r²SCAN+rVV10, 76 bound states moved by 0.06 eV on average (5% of the binding), and three were lower by 0.2 to 0.9 eV. 126 reactions' tops moved by 0.15 eV (13% of their mean distance from the gas's level): 12 were lower by 0.2 to 1.3 eV, and 14 higher by 0.2 to 1.0. So the fastest rate at 250 °C moved over a hundredfold on 17 of 75 faces. Both searches share their potentials and their rules for sites, and can miss the same path.", "Outside the rates, energies are electronic ones, extrapolated to no smearing, with no zero-point, thermal or entropy terms and no spin–orbit coupling. They hold for this slab and coverage, and the slab's size wasn't varied for this case.", "These are calculated steps on ideal slabs, and no forecast of whether or where a film grows, even where the methods agree. A rule that we built on such steps called 22 of 50 published cases of selective deposition rightly (44%), where always saying “no selectivity” gets 25.", "The Al₂O₃ slab isn't in its lowest form. The values here count from the slab as it was prepared, unless they say otherwise."], "doubts": ["This is one patch of 1.1 nm² of one glass, whose sites differ from each other and from other patches'."], "on_the_full_layer": {"doubts": ["Some of these results are doubtful; see the notes after them."], "the_layer_alone": {"room_above_the_roomiest_site_Å": 3.1, "gap_eV": {"r²SCAN+rVV10": 3.29, "HSE06-D3(BJ)": 4.03}, "band_edges_from_the_vacuum_eV": {"r²SCAN+rVV10": {"highest_filled": -6.43, "lowest_empty": -3.14}, "HSE06-D3(BJ)": {"highest_filled": -6.98, "lowest_empty": -2.95}}, "dipole_e_Å": -0.87}, "binding": {"value": {"quantity": "adsorption energy of the whole precursor, which is negative where it binds", "eV": {"r²SCAN+rVV10": -1.33, "HSE06-D3(BJ)": -1.49, "optB88-vdW": -1.43, "rev-vdW-DF2": -1.19, "ωB97M-V": -1.35}, "agreement": "The slab's 5 methods with dispersion agree on the sign, and span 0.30 eV, or 23% of r²SCAN+rVV10's value."}, "held_by": "bonding of its Mo to an inhibitor's S, hydrogen bonding of its Cl to the face's H and hydrogen bonding of its O to the face's H", "shortest_distances_Å": {"its O to the face's H": 1.91, "its Cl to the face's H": 2.18, "its Mo to an inhibitor's S": 2.46}, "height_of_its_Mo_above_the_undisturbed_layer's_highest_heavy_atom_Å": -2.9, "bader_charge_of_the_bound_molecule_e": -0.36}, "reactions": [{"sort": "exchange of its Cl with the face's O–H", "equation": "O–H* + MoO₂Cl₂ → O–MoO₂Cl* + HCl"}, {"sort": "an attack at the S that anchors the inhibitor, with a ligand going to the face's Al", "equation": "[C₃H₄F₃S]* + MoO₂Cl₂ → Cl* + [C₃H₄F₃S]MoO₂Cl", "outcome": "Its products lie above any top that was found, so it rises to them.", "values": [{"quantity": "reaction energy with its last product in the gas, from the layer and the gas apart", "eV": {"r²SCAN+rVV10": 0.0, "HSE06-D3(BJ)": -0.08, "optB88-vdW": 0.12, "rev-vdW-DF2": -0.06, "ωB97M-V": 0.08}, "agreement": "The slab's 5 methods with dispersion disagree on the sign, and span 0.20 eV."}], "states": [{"state": "the surface without what leaves", "energy_eV": 0.0, "lengths_Å": {"Cl142–Al73": 2.29}, "bonded_neighbours_Å": {"Al73": "O57 1.87, O76 1.87, O82 1.88, O85 1.92, Cl142 2.29", "Cl142": "Al73 2.29"}, "bader_charges_e": {"Al73": 2.58, "Cl142": -0.82}, "gap_eV": {"r²SCAN+rVV10": 3.34, "HSE06-D3(BJ)": 4.09}, "dipole_e_Å": -0.92}], "positions_Å": {"the surface without what leaves": "O57 2.78 8.54 13.06; Al73 2.88 8.36 14.91; O76 3.53 6.60 14.87; O82 1.05 8.07 15.20; O85 3.97 9.93 14.93; Cl142 3.04 8.53 17.19"}, "notes_on_the_results": {"doubts": ["In the learned potential its products didn't keep the equation's bonds while they lay together on the surface, so only their energy apart is given."]}}], "rates": {"celsius": [250, 400, 550], "gas_pressure_Pa": 10, "log10_collisions_with_a_site_per_second": [4.2, 4.2, 4.1], "the_whole_molecule": {"vibrations": "estimated", "entropy_of_adsorption_J_per_mol_K_at_400_C_and_1_bar": -179, "desorption": {"log10_prefactor_per_second_at_400_C": 17.3, "arrhenius_activation_energy_eV_at_400_C": {"r²SCAN+rVV10": 1.18, "rev-vdW-DF2": 1.04, "optB88-vdW": 1.28, "HSE06-D3(BJ)": 1.34, "ωB97M-V": 1.2}, "log10_rate_constant_per_second": {"r²SCAN+rVV10": [5.9, 8.4, 10.0], "rev-vdW-DF2": [7.2, 9.5, 10.9], "optB88-vdW": [4.9, 7.7, 9.4], "HSE06-D3(BJ)": [4.3, 7.2, 9.0], "ωB97M-V": [5.7, 8.3, 9.9], "spread": [2.9, 2.3, 1.9]}}, "log10_share_of_sites_taken_if_it_did_not_react": {"r²SCAN+rVV10": [-1.7, -4.3, -5.9], "rev-vdW-DF2": [-3.0, -5.3, -6.8], "optB88-vdW": [-0.8, -3.5, -5.3], "HSE06-D3(BJ)": [-0.3, -3.1, -4.9], "ωB97M-V": [-1.5, -4.1, -5.8], "spread": [2.7, 2.2, 1.9]}}, "reactions": [{"equation": "O–H* + MoO₂Cl₂ → O–MoO₂Cl* + HCl"}, {"equation": "[C₃H₄F₃S]* + MoO₂Cl₂ → Cl* + [C₃H₄F₃S]MoO₂Cl, where the inhibitor's group is in square brackets", "note": "Its energy rises all the way to its products, with no transition state.", "vibrations": "estimated", "log10_chance_that_a_colliding_molecule_reacts_before_it_leaves": {"r²SCAN+rVV10": [0.0, 0.0, 0.0], "rev-vdW-DF2": [0.0, 0.0, 0.0], "optB88-vdW": [-0.1, 0.0, 0.0], "HSE06-D3(BJ)": [0.0, 0.0, 0.0], "ωB97M-V": [0.0, 0.0, 0.0], "spread": [0.1, 0.0, 0.0]}, "log10_rate_per_site_per_second_if_it_were_the_only_reaction": {"r²SCAN+rVV10": [4.2, 4.2, 4.1], "rev-vdW-DF2": [4.2, 4.2, 4.1], "optB88-vdW": [4.1, 4.1, 4.1], "HSE06-D3(BJ)": [4.2, 4.2, 4.1], "ωB97M-V": [4.2, 4.1, 4.1], "spread": [0.1, 0.1, 0.0]}}]}, "notes_on_the_results": {"doubts": ["D3's coefficients for Mo switch near these structures, by a step of about 0.14 eV for each such atom, so HSE06-D3(BJ)'s values are less sure."]}}, "on_the_layer_with_one_molecule_missing": {"doubts": ["Some of these results are doubtful; see the notes after them."], "the_layer_alone": {"room_above_the_roomiest_site_Å": 3.6, "gap_eV": {"r²SCAN+rVV10": 3.29, "HSE06-D3(BJ)": 4.03}, "band_edges_from_the_vacuum_eV": {"r²SCAN+rVV10": {"highest_filled": -6.01, "lowest_empty": -2.72}, "HSE06-D3(BJ)": {"highest_filled": -6.55, "lowest_empty": -2.52}}, "dipole_e_Å": -0.62}, "binding": {"value": {"quantity": "adsorption energy of the whole precursor, which is negative where it binds", "eV": {"r²SCAN+rVV10": -1.38, "HSE06-D3(BJ)": -1.56, "optB88-vdW": -1.4, "rev-vdW-DF2": -1.16}, "agreement": "The slab's 4 methods with dispersion agree on the sign, and span 0.40 eV, or 29% of r²SCAN+rVV10's value."}, "held_by": "bonding of its Mo to an inhibitor's S", "shortest_distances_Å": {"its Mo to an inhibitor's S": 2.68}, "height_of_its_Mo_above_the_undisturbed_layer's_highest_heavy_atom_Å": -3.0, "bader_charge_of_the_bound_molecule_e": -0.28}, "reactions": [{"sort": "exchange of its Cl with the face's O–H", "equation": "O–H* + MoO₂Cl₂ → O–MoO₂Cl* + HCl"}, {"sort": "an attack at the S that anchors the inhibitor, with a ligand going to the face's Al", "equation": "[C₃H₄F₃S]* + MoO₂Cl₂ → Cl* + [C₃H₄F₃S]MoO₂Cl", "outcome": "DFT converged a saddle. On the way in between the inhibitors, the potential found no hump that lay above both its own top of the reaction and a level 1.1 eV under the gas.", "doubts": ["Some of these results are doubtful; see the notes after them."], "values": [{"quantity": "energy of the saddle, from the layer and the gas apart", "eV": {"r²SCAN+rVV10": -1.03, "HSE06-D3(BJ)": -1.14, "optB88-vdW": -1.12, "rev-vdW-DF2": -0.9}, "agreement": "The slab's 4 methods with dispersion agree on the sign, and span 0.24 eV, or 23% of r²SCAN+rVV10's value."}, {"quantity": "barrier, from the bound precursor to the saddle", "eV": {"r²SCAN+rVV10": 0.36, "HSE06-D3(BJ)": 0.42, "optB88-vdW": 0.28, "rev-vdW-DF2": 0.26}, "agreement": "The slab's 4 methods with dispersion span 0.16 eV, or 44% of r²SCAN+rVV10's value."}, {"quantity": "reaction energy with its last product in the gas, from the layer and the gas apart", "eV": {"r²SCAN+rVV10": -0.09, "HSE06-D3(BJ)": -0.13, "optB88-vdW": 0.04, "rev-vdW-DF2": -0.11}, "agreement": "The slab's 4 methods with dispersion disagree on the sign, and span 0.17 eV, about a value near zero."}], "states": [{"state": "the reaction's top", "energy_eV": -1.03, "lengths_Å": {"Mo130–S125": 2.35, "Cl133–Al73": 2.97, "Mo130–Cl133": 2.71, "S125–Al73": 3.74}, "height_of_its_Mo_above_the_undisturbed_layer's_highest_heavy_atom_Å": -2.1, "bonded_neighbours_Å": {"Al73": "O57 1.80, O85 1.83, O82 1.84, O76 1.85", "S125": "C124 1.82, Mo130 2.35", "Mo130": "O132 1.69, O131 1.71, Cl134 2.27, Cl133 2.71, S125 2.35", "Cl133": "Mo130 2.71"}, "bader_charges_e": {"Al73": 2.58, "S125": -0.35, "Mo130": 2.39, "Cl133": -0.7}, "gap_eV": {"r²SCAN+rVV10": 2.19, "HSE06-D3(BJ)": 3.09}, "dipole_e_Å": -0.92}, {"state": "the surface without what leaves", "energy_eV": -0.09, "lengths_Å": {"Cl133–Al73": 2.28}, "bonded_neighbours_Å": {"Al73": "O57 1.87, O76 1.87, O82 1.88, O85 1.92, Cl133 2.28", "Cl133": "Al73 2.28"}, "bader_charges_e": {"Al73": 2.58, "Cl133": -0.82}, "gap_eV": {"r²SCAN+rVV10": 3.27, "HSE06-D3(BJ)": 4.02}, "dipole_e_Å": -0.7}], "positions_Å": {"the reaction's top": "O57 2.79 8.55 12.96; Al73 2.86 8.39 14.75; O76 3.52 6.67 14.88; O82 1.12 8.08 15.25; O85 3.98 9.83 14.93; C124 5.87 6.50 18.56; S125 4.48 7.54 18.02; Mo130 4.93 9.78 18.58; O131 5.37 10.77 17.25; O132 6.39 9.37 19.32; Cl133 2.49 9.65 17.42; Cl134 3.84 10.94 20.20"}, "notes_on_the_results": {"doubts": ["Its saddle wasn't followed down to the reactants and the products.", "Its saddle is so flat that the precursor's and the reacting atoms' vibrations show no unstable mode, so it may be only a shoulder.", "In the learned potential its products didn't keep the equation's bonds while they lay together on the surface, so only their energy apart is given.", "Bonds that the equation doesn't show have changed in the reaction's top (Al89–F122 parted), and its energy includes that."]}}], "rates": {"celsius": [250, 400, 550], "gas_pressure_Pa": 10, "log10_collisions_with_a_site_per_second": [4.2, 4.2, 4.1], "the_whole_molecule": {"vibrations": "estimated", "entropy_of_adsorption_J_per_mol_K_at_400_C_and_1_bar": -179, "desorption": {"log10_prefactor_per_second_at_400_C": 17.3, "arrhenius_activation_energy_eV_at_400_C": {"r²SCAN+rVV10": 1.24, "rev-vdW-DF2": 1.01, "optB88-vdW": 1.25, "HSE06-D3(BJ)": 1.41}, "log10_rate_constant_per_second": {"r²SCAN+rVV10": [5.4, 8.0, 9.7], "rev-vdW-DF2": [7.5, 9.7, 11.1], "optB88-vdW": [5.2, 7.9, 9.6], "HSE06-D3(BJ)": [3.7, 6.7, 8.6], "spread": [3.8, 3.0, 2.5]}}, "log10_share_of_sites_taken_if_it_did_not_react": {"r²SCAN+rVV10": [-1.2, -3.9, -5.6], "rev-vdW-DF2": [-3.3, -5.5, -6.9], "optB88-vdW": [-1.0, -3.8, -5.5], "HSE06-D3(BJ)": [-0.1, -2.6, -4.5], "spread": [3.2, 2.9, 2.4]}}, "reactions": [{"equation": "O–H* + MoO₂Cl₂ → O–MoO₂Cl* + HCl"}, {"equation": "[C₃H₄F₃S]* + MoO₂Cl₂ → Cl* + [C₃H₄F₃S]MoO₂Cl, where the inhibitor's group is in square brackets", "vibrations": "estimated", "over_its_transition_state_from_the_bound_molecule": {"log10_prefactor_per_second_at_400_C": 13.2, "arrhenius_activation_energy_eV_at_400_C": {"r²SCAN+rVV10": 0.41, "rev-vdW-DF2": 0.32, "optB88-vdW": 0.34, "HSE06-D3(BJ)": 0.48}, "log10_rate_constant_per_second": {"r²SCAN+rVV10": [9.2, 10.1, 10.7], "rev-vdW-DF2": [10.1, 10.8, 11.3], "optB88-vdW": [10.0, 10.7, 11.1], "HSE06-D3(BJ)": [8.6, 9.6, 10.3], "spread": [1.5, 1.2, 1.0]}}, "log10_chance_that_a_colliding_molecule_reacts_before_it_leaves": {"r²SCAN+rVV10": [0.0, 0.0, 0.0], "rev-vdW-DF2": [0.0, 0.0, -0.2], "optB88-vdW": [0.0, 0.0, 0.0], "HSE06-D3(BJ)": [0.0, 0.0, 0.0], "spread": [0.0, 0.0, 0.2]}, "log10_rate_per_site_per_second_if_it_were_the_only_reaction": {"r²SCAN+rVV10": [4.2, 4.2, 4.1], "rev-vdW-DF2": [4.2, 4.1, 3.9], "optB88-vdW": [4.2, 4.1, 4.1], "HSE06-D3(BJ)": [4.2, 4.2, 4.1], "spread": [0.0, 0.1, 0.2]}}]}, "notes_on_the_results": {"doubts": ["D3's coefficients for Mo switch near these structures, by a step of about 0.13 eV for each such atom, so HSE06-D3(BJ)'s values are less sure."]}}, "run_times": ["annealing of the layer with the learned potential PET-MAD and D3(BJ), 2 runs (129 to 138 atoms): 591 to 1,166 s each on 16 vCPUs (AMD EPYC).", "search for the precursor's poses on the layer with the learned potential PET-MAD and D3(BJ), 2 runs (134 to 143 atoms): 804 to 969 s each on 16 vCPUs (AMD EPYC, Intel Xeon).", "search for the precursor's reaction in the layer with the learned potential PET-MAD and D3(BJ), 4 runs (134 to 143 atoms): 2,648 to 3,723 s each on 16 vCPUs (AMD EPYC).", "r²SCAN+rVV10 relaxation of a molecule in the DFT code, with the learned potential PET-MAD choosing the steps, 3 runs (2 to 15 atoms): 22 to 77 s each on 8 vCPUs (AMD EPYC).", "r²SCAN+rVV10 single point of a molecule in the DFT code, with a search for lower electronic states, 3 runs (2 to 15 atoms): 28 to 82 s each on 8 vCPUs (AMD EPYC).", "r²SCAN+rVV10 relaxation, with the learned potential PET-MAD choosing the steps, 20 runs (119 to 143 atoms): 45 to 307 s each on 16 vCPUs (AMD EPYC, Intel Xeon).", "anneals by molecular dynamics, and relaxations with a learned potential, and not DFT, 6 runs (134 to 143 atoms): 94 to 185 s each on one shared H100.", "r²SCAN+rVV10 single point, with a search for lower electronic states, 14 runs (119 to 143 atoms): 71 to 295 s each on 16 vCPUs (AMD EPYC, Intel Xeon).", "r²SCAN+rVV10 search for a saddle in the DFT code, with the learned potential PET-MAD choosing the steps, 5 runs (134 to 143 atoms): 175 to 2,238 s each on 16 vCPUs (AMD EPYC, Intel Xeon).", "r²SCAN+rVV10 held relaxation, with the learned potential PET-MAD choosing the steps (143 atoms): 142 s on 16 vCPUs (Intel Xeon).", "rev-vdW-DF2 single point, with a search for lower electronic states, 2 runs (129 to 138 atoms): 38 to 107 s each on 16 vCPUs (AMD EPYC, Intel Xeon).", "optB88-vdW single point, with a search for lower electronic states, 2 runs (129 to 138 atoms): 87 to 105 s each on 16 vCPUs (AMD EPYC, Intel Xeon).", "HSE06-D3(BJ) single point, with a search for lower electronic states, 2 runs (129 to 138 atoms): 386 to 446 s each on 16 vCPUs (Intel Xeon).", "ωB97M-V single point, with a search for lower electronic states (138 atoms): 1,314 s on 16 vCPUs (Intel Xeon).", "rev-vdW-DF2 single point of a molecule in the DFT code, with a search for lower electronic states, 3 runs (2 to 15 atoms): 21 to 122 s each on 8 vCPUs (AMD EPYC, Intel Xeon).", "optB88-vdW single point of a molecule in the DFT code, with a search for lower electronic states, 3 runs (2 to 15 atoms): 24 to 115 s each on 8 vCPUs (AMD EPYC, Intel Xeon).", "HSE06-D3(BJ) single point of a molecule in the DFT code, with a search for lower electronic states, 2 runs (2 to 5 atoms): 23 to 42 s each on 8 vCPUs (AMD EPYC).", "ωB97M-V single point of a molecule in the DFT code, with a search for lower electronic states, 2 runs (2 to 5 atoms): 46 to 53 s each on 8 vCPUs (AMD EPYC).", "HSE06-D3(BJ) single point of a molecule in the DFT code, with a search for lower electronic states, 2 runs (15 atoms): 30 to 74 s each on 16 vCPUs (AMD EPYC).", "ωB97M-V single point of a molecule in the DFT code, with a search for lower electronic states (15 atoms): 283 s on 16 vCPUs (Intel Xeon).", "rev-vdW-DF2 single points on 6 structures in the DFT code, with a search for lower electronic states, 2 runs (134 to 143 atoms): 274 to 672 s each on 16 vCPUs (AMD EPYC, Intel Xeon).", "optB88-vdW single points on 6 structures in the DFT code, with a search for lower electronic states, 2 runs (134 to 143 atoms): 742 to 779 s each on 16 vCPUs (Intel Xeon).", "HSE06-D3(BJ) single points on 6 structures in the DFT code, with a search for lower electronic states, 2 runs (134 to 143 atoms): 860 to 3,967 s each on 16 vCPUs (AMD EPYC, Intel Xeon).", "ωB97M-V single points on 6 structures in the DFT code, with a search for lower electronic states (143 atoms): 13,306 s on 16 vCPUs (Intel Xeon).", "r²SCAN+rVV10 relaxation of a molecule in the DFT code, with the learned potential PET-MAD choosing the steps (15 atoms): 44 s on 16 vCPUs (AMD EPYC).", "r²SCAN+rVV10 single point of a molecule in the DFT code, with a search for lower electronic states (15 atoms): 244 s on 16 vCPUs (Intel Xeon).", "rev-vdW-DF2 single point of a molecule in the DFT code, with a search for lower electronic states (15 atoms): 19 s on 16 vCPUs (AMD EPYC).", "optB88-vdW single point of a molecule in the DFT code, with a search for lower electronic states (15 atoms): 22 s on 16 vCPUs (AMD EPYC).", "r²SCAN+rVV10 force constants by finite differences in the DFT code, 2 runs (129 to 134 atoms): 779 to 1,603 s each on 16 vCPUs (AMD EPYC, Intel Xeon).", "r²SCAN+rVV10 force constants by finite differences in the DFT code (5 atoms): 425 s on 8 vCPUs (Intel Xeon)."]}